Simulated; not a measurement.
{"property": "core-level binding energies and their shifts (XPS)", "surface": "bare zinc-blende ZnS(110)", "species": "EtSH (ethanethiol), adsorbed whole. Its S is bonded to 1 Zn of the surface.", "structure_from": "r²SCAN+rVV10 in our DFT code relaxed it, after a search with a learned potential. It's the lowest structure found in which the adsorbate stays whole, and its reactions, which may lead lower, weren't searched for. In that functional it lies at -1.05 eV from the clean slab and the free adsorbate.", "series": ["Core levels after adsorption of EtSH on the bare (110) faces of zinc-blende semiconductors, changing the compound"], "slab": "The slab was cut from the bulk crystal, with 5 atomic layers and a bare, relaxed back. The lowest 2 are held. Here its cell has 30 Zn, 31 S, 2 C and 6 H in all, on 1.22 nm², which makes 0.82 of the added species per nm².", "definition": "A binding energy is the energy that takes one electron out of that atom's core shell, with the other electrons relaxed and the nuclei held, as in the main line of an X-ray photoelectron spectrum (XPS). It counts from the clean face's vacuum level, with the substrate's own lines held where they are on the clean face, as spectra are aligned in practice. A measured spectrum counts from the sample's Fermi level, and so lies several eV lower, so it's the distances between the lines here, the substrate's included, that compare with one. A shift is this line less the other, so that a positive one is a higher binding energy. Its initial-state part is the change in the depth of the shell's Kohn–Sham level without a hole, and its final-state part is the rest, which is negative where the hole is better screened. Satellites, multiplets and vibrations are left out.", "method": "Plane-wave PAW DFT in VASP 6.6.1, in r²SCAN, HSE06 and PBEsol, all on that one structure, with a cutoff of 450 eV, real-space projectors, Gaussian smearing of 0.05 eV, a shifted 2×2 mesh, and the Coulomb kernel cut off across the vacuum. The PAW files are Zn, S_GW, C and H. Each energy is the difference of two self-consistent total energies, with and without the hole (ΔSCF). The hole is spherical and has no spin, and the rest of the core is frozen. The runs have no spin. The electron leaves the slab. Our own classical correction turns the thin slab, with a hole in every cell, into a thick solid with one hole. It treats the hole as a charge in a layered dielectric (after Komsa and Pasquarello, Phys. Rev. Lett. 110, 095505, 2013), whose permittivity is the slab's own answer to a field in r²SCAN. With a hole the bands' fillings are held, with few or no empty bands, so VASP's warnings of too few bands and of their order are expected. The energy is minimised until a step gains under 3 meV, or for at most 16 steps (twice, if those still gain over 30), in PBEsol from the ground state's orbitals, and then in each other functional from the last one's. That aims at the state which grows out of the ground state, though where the hole pulls an empty level down, electrons can drift into it. HSE06 took one point of that mesh, plus r²SCAN's change from there to the whole mesh. Charges are Bader's, from critic2, and count the hole's own. They're only a rough guide to a shift, since a hole makes its atom's basin swell, and the border between two atoms of one element moves easily. So a species' gain of Bader electrons overstates what the hole draws from the slab, most of all where its atom is bonded to the surface. A bond here is a distance within about 0.4 Å of the sum of two covalent radii.", "scale": "The calculation gives only differences, so each functional is made to match one measured line of each element, which no shift depends on: S 2p3/2 at 170.2 eV in H2S gas (as given by Jolly, 1980); C 1s at 290.84 eV in CH4 gas (as given by Wang and Chong, 2025); Zn 2p3/2 at 1021.8 eV from the Fermi level in zinc (as given by the X-Ray Data Booklet), with HSE06 made to match r²SCAN on ZnMe2 gas instead. ", "known_errors": "Our lab check was on bare and ended faces of Si, Ge, diamond and SiC, small organic molecules on Si and Ge, and bare III–V faces. r²SCAN missed 31 measured shifts between two lines of one element in one sample by 0.12 eV on average, or 25% of their mean size (HSE06 by 0.12 eV and PBEsol by 0.14 eV), and by 0.6 at most, and had the right sign in 24 of the 25 of 0.2 eV or more. It missed 6 distances between lines of unlike elements by 0.17 eV on average, or 0.06% (HSE06 by 0.16 eV and PBEsol by 0.24 eV), and by 0.3 at most. In a change of those from one species or surface to another it missed by 0.23 eV, or 25% of the changes' mean size. That met our own marks. It had no case like this one, with such a species on this sort of substrate, so these values' errors may be larger. The scale of Zn is set in a metallic crystal, and carries over to other materials less well. On such scales r²SCAN's binding energies of gases were off from measurements by -0.1 to +0.1 eV for Sn, -1.2 to -0.3 eV for Ti, -1.1 to -0.3 eV for Cr, +0.3 to +0.4 eV for Fe and +0.2 to +0.9 eV for Co (at most 0.3%), and no other element was tested. A distance between such a line and another element's has that error too, and shifts between like compounds should be surer. On the molecules by which we chose the PAW files, r²SCAN's shifts differed on average from those of all-electron PySCF, whose whole core relaxes, by 0.29 eV for S (6%; 6 molecules; 0.05 eV in the final-state part alone), 0.05 eV for C (1%; 10 molecules; 0.03 eV in the final-state part alone) and 0.14 eV for Zn (6%; 3 molecules; 0.29 eV in the final-state part alone). In tests on a few insulators and semiconductors, a line moved by 0.03 eV on average and 0.16 at most with the holes twice as far apart, at the same coverage (21 holes, in PBEsol); by 0.03 eV on average and 0.10 at most with a thicker slab (9 holes, in PBEsol); by 0.01 eV on average and 0.08 at most with a finer k-mesh (15 holes, in PBEsol); by 0.03 eV on average and 0.13 at most with a cutoff of 600 eV and exact projectors (9 holes, in r²SCAN). Between our thin slabs of one compound, the distance of the substrate's own lines from each other varies by up to about 0.4 eV (0.7 in SrTiO₃). No shift of a surface species from a free molecule was checked against measurements, and such a one also has the error of the face's vacuum level. The lines are for this coverage, and include the field of the species in the other cells. In three PBEsol tests outside metals, a quarter of the coverage moved a line by 0.14 to 0.37 eV, or 14 to 27% of the species' change to the vacuum level. A line also depends on its structure: bonds 0.02 Å shorter moved one molecule's Hf 4f by 0.22 eV.", "substrate": {"about": "Its own lines are of a hole on one atom near the clean slab's middle, which is only 4 Å under its outermost atoms, moved by their initial-state shifts to the mean of that element's atoms there.", "binding_energy_eV": {"Zn 2p3/2": {"r²SCAN": 1027.33, "HSE06": 1027.37, "PBEsol": 1027.2}, "S 2p3/2": {"r²SCAN": 167.08, "HSE06": 167.06, "PBEsol": 167.17}}, "electronic_permittivity_in_the_slab's_middle_in_r²SCAN": 5.6, "change_of_the_vacuum_level_from_the_clean_face's_in_r²SCAN_eV": -0.61}, "lines": [{"line": "S 2p3/2", "atom": "S1", "which_is": "S in EtSH, bonded to H and C, and to Zn of the surface", "atoms_like_it_with_itself": 1, "bond_lengths_ang": {"H": [1.35], "C": [1.83], "surface Zn": [2.45]}, "height_over_the_clean_face's_outermost_heavy_atom_ang": 1.8, "binding_energy_eV": {"r²SCAN": 169.15, "HSE06": 169.17, "PBEsol": 169.1}, "shifts": [{"from": "the substrate's own line", "eV": {"r²SCAN": 2.06, "HSE06": 2.12, "PBEsol": 1.93}, "initial-state_part_in_r²SCAN_eV": 1.04, "final-state_part_in_r²SCAN_eV": 1.02}, {"from": "free EtSH's S bonded to H and C", "eV": {"r²SCAN": -0.02, "HSE06": -0.02, "PBEsol": -0.12}, "initial-state_part_in_r²SCAN_eV": 1.85, "final-state_part_in_r²SCAN_eV": -1.87}], "in_r²SCAN": {"bader_charge_without_and_with_the_hole_e": [-0.03, -0.09], "species'_gain_of_bader_electrons_with_the_hole": 0.26, "correction_for_the_hole's_images_already_included_eV": 2.66}}, {"line": "C 1s", "atom": "C2", "which_is": "C in EtSH, bonded to 2 H, C and S", "atoms_like_it_with_itself": 1, "bond_lengths_ang": {"H": [1.09, 1.09], "C": [1.51], "S": [1.83]}, "height_over_the_clean_face's_outermost_heavy_atom_ang": 2.3, "binding_energy_eV": {"r²SCAN": 291.12, "HSE06": 291.15, "PBEsol": 291.07}, "shifts": [{"from": "free EtSH's C bonded to 2 H, C and S", "eV": {"r²SCAN": -0.42, "HSE06": -0.4, "PBEsol": -0.51}, "initial-state_part_in_r²SCAN_eV": 1.08, "final-state_part_in_r²SCAN_eV": -1.5}], "in_r²SCAN": {"bader_charge_without_and_with_the_hole_e": [-0.12, -1.09], "species'_gain_of_bader_electrons_with_the_hole": 0.17, "correction_for_the_hole's_images_already_included_eV": 2.77}}, {"line": "C 1s", "atom": "C3", "which_is": "C in EtSH, bonded to 3 H and C", "atoms_like_it_with_itself": 1, "bond_lengths_ang": {"H": [1.09, 1.09, 1.09], "C": [1.51]}, "height_over_the_clean_face's_outermost_heavy_atom_ang": 3.4, "binding_energy_eV": {"r²SCAN": 290.59, "HSE06": 290.59, "PBEsol": 290.54}, "shifts": [{"from": "free EtSH's C bonded to 3 H and C", "eV": {"r²SCAN": -0.31, "HSE06": -0.32, "PBEsol": -0.38}, "initial-state_part_in_r²SCAN_eV": 0.85, "final-state_part_in_r²SCAN_eV": -1.16}], "in_r²SCAN": {"bader_charge_without_and_with_the_hole_e": [-0.03, -1.12], "species'_gain_of_bader_electrons_with_the_hole": 0.13, "correction_for_the_hole's_images_already_included_eV": 3.0}}, {"line": "Zn 2p3/2", "atom": "Zn4", "which_is": "surface Zn bonded to 3 S, and to S of the species", "atoms_like_it_with_itself": 1, "bond_lengths_ang": {"S": [2.3, 2.3, 2.34], "species S": [2.45]}, "height_over_the_clean_face's_outermost_heavy_atom_ang": -0.2, "binding_energy_eV": {"r²SCAN": 1027.2, "HSE06": 1027.23, "PBEsol": 1027.1}, "shifts": [{"from": "the substrate's own line", "eV": {"r²SCAN": -0.14, "HSE06": -0.13, "PBEsol": -0.1}, "initial-state_part_in_r²SCAN_eV": -0.31, "final-state_part_in_r²SCAN_eV": 0.17}], "in_r²SCAN": {"bader_charge_without_and_with_the_hole_e": [0.93, 1.41], "correction_for_the_hole's_images_already_included_eV": 2.4}}], "agreement_of_the_functionals": {"shifts_whose_sign_they_agree_on": 4, "shifts_whose_sign_they_disagree_on": 0, "other_shifts_within_0.1_eV_of_zero_in_one_or_more": 1, "their_mean_span": "0.10 eV, or 17% of the shifts' mean size"}, "clean_face's_top_atoms'_binding_energies_in_r²SCAN_eV": ["S bonded to 3 Zn, 0.0 Å deep: 166.89", "Zn bonded to 3 S, 0.5 Å deep: 1027.67", "Zn bonded to 4 S, 2.0 Å deep: 1027.29"], "structure": {"about": "In Å, with z along the outward normal. The atoms with lines are numbered, and the rest of the species and the slab's nearest atoms follow.", "cell_ang": [[11.391, 0.0, 0.0], [0.0, 10.739, 0.0], [0.0, 0.0, 23.0]], "atoms": ["S1 0.00 0.00 0.00", "C2 1.78 0.07 0.41", "C3 2.07 1.06 1.52", "Zn4 -0.07 -1.33 -2.05", "H 3.14 1.06 1.74", "H 1.80 2.07 1.21", "H 1.52 0.82 2.43", "H 2.32 0.33 -0.51", "H 2.03 -0.95 0.69", "H -0.10 1.23 -0.55", "S 1.81 -2.64 -1.86", "S -1.98 -2.61 -1.84", "S -0.09 0.15 -3.85", "S -1.99 2.78 -1.86", "S 1.79 2.82 -1.88", "Zn 3.70 -1.57 -2.41", "Zn -0.11 3.88 -2.44", "Zn -1.98 -3.79 -3.80", "Zn 1.79 -3.81 -3.82", "Zn 1.78 1.52 -3.82"]}, "run_times": ["the ground state of a slab in VASP, in PBEsol and then r²SCAN, with its answer to a field (69 atoms): 878 s on 16 vCPUs (AMD EPYC).", "the ground state of a slab in VASP, in PBEsol and then r²SCAN and then HSE06 (69 atoms): 1,372 s on 16 vCPUs (AMD EPYC).", "a core hole of a slab in VASP, in PBEsol and then r²SCAN, 4 runs (69 atoms): 284 to 336 s each on 16 vCPUs (AMD EPYC, Intel Xeon).", "a core hole of a slab in VASP, in PBEsol and then r²SCAN and then HSE06, 4 runs (69 atoms): 541 to 725 s each on 16 vCPUs (AMD EPYC, Intel Xeon)."]}